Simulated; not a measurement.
{"formula": "BaPdPtGa2", "space_group": "I-4m2", "property": "orbital make-up of the electronic states", "method": {"name": "r²SCAN, with Löwdin's projections of the states", "program": "our DFT code", "known_error": "In our tests on 61 crystals, our DFT code and VASP agreed within 0.05 eV on a centre and 1 point on a share nine times in ten, but another choice of orbitals often changes a share by 10 to 60% of itself, and typically moves a centre by 0.1 eV, or by 0.3 for an early metal's d and 0.7 for a metal's p."}, "notes": ["Our DFT code projects the states on free atoms' orbitals, made orthogonal by Löwdin's method, and our own script averages over energy, so counts and shares are approximate.", "A shell's centre is the mean energy of the middle 80% of its filled states, over all its element's atoms, and its marks are the means around their 10% and 90% points. Its count includes its share of the bonds, so a formally empty shell has one too.", "Energies are from the Fermi level, and states are counted down to −12 eV, or −17 for Ba 5p, Ga 4s and Ga 4p. A shell may have gaps between its marks, so its centre is a mean and needn't be a level. Weight in a distant band can pull a mark far out, and the centre too.", "Densities of states are of both spins, and are converged to about 5%, except beside narrow peaks and in dips. Those at the Fermi level are averaged over about 0.1 eV, so beside a steep edge they take in its tail.", "The rest of the states lies in shells that aren't named, such as most elements' outer s, or in no orbital, as between the atoms. Most metals' empty p shells aren't projected on, so their neighbours' counts and shares take in part of that weight.", "The empty d shell of Ba is projected on for the shares, and not for the counts.", "The d shell of Ba is wide enough to take in part of the neighbours' states, so its weight at the Fermi level can be too high.", "These states are calculated without spin–orbit coupling, which would split Ba 5p and Pt 5d."], "values": {"filled_shells": {"Ba 5p": {"electrons_per_atom": 5.9, "centre_eV": -13.58, "lower_mark_eV": -13.8, "upper_mark_eV": -12.8}, "Pd 4d": {"electrons_per_atom": 9.3, "centre_eV": -3.31, "lower_mark_eV": -4.8, "upper_mark_eV": -2.1}, "Pt 5d": {"electrons_per_atom": 9.0, "centre_eV": -3.44, "lower_mark_eV": -5.0, "upper_mark_eV": -2.1}, "Ga 4s": {"electrons_per_atom": 1.4, "centre_eV": -6.38, "lower_mark_eV": -8.2, "upper_mark_eV": -1.5}, "Ga 4p": {"electrons_per_atom": 2.3, "centre_eV": -2.78, "lower_mark_eV": -6.7, "upper_mark_eV": -0.4}}, "states_at_the_fermi_level_per_eV_per_atom": 0.45, "mean_states_per_eV_per_atom_in_ranges_from_the_fermi_level": {"−1.5 to 0 eV": 0.38, "−0.3 to 0 eV": 0.48, "0 to 0.3 eV": 0.44, "0 to 1.5 eV": 0.53}, "shares_at_the_fermi_level_percent": {"Ga 4p": 41, "Ba 5d": 17, "Pt 5d": 16, "Pd 4d": 11, "Ga 4s": 5, "the rest": 10}, "states_at_the_fermi_level_per_eV_per_atom_of_its_element": {"Ba 5d": 0.39, "Pd 4d": 0.25, "Pt 5d": 0.35, "Ga 4s": 0.06, "Ga 4p": 0.46}}, "structure": {"cell": {"a": 4.429, "c": 11.175}, "sites": [["Ba", "2a", 0, 0, 0], ["Pd", "2c", 0, 0.5, 0.25], ["Pt", "2d", 0, 0.5, 0.75], ["Ga", "4e", 0, 0, 0.356]], "relaxed_in": "r²SCAN", "starting_structure": "a calculated one from the Alexandria database"}, "ground_state": {"method": "r²SCAN", "program": "our DFT code", "energy_above_hull_meV_per_atom": 47, "magnetic_order": "none"}, "notes_on_the_results": {"notes": ["Within 1.5 eV of the Fermi level the density of states, per eV and atom and averaged over about 0.1 eV, is highest (0.65) at +0.85 eV. Within 1.5 eV of the Fermi level it is lowest (0.11) at −1.00 eV."]}, "run_times": {"this_property": ["Our DFT code, r²SCAN single point with density of states, 2 runs (5 atoms, 9×9×9 k-mesh, 16×16×16 k-mesh for the density of states): 84 s to 2.0 min each on 4 vCPUs (Intel Xeon).", "Of these, the runs added for the analysis of the shells (methods run: r²SCAN) used 5.6 vCPU-minutes.", "Of these, the runs added for the analysis of the Fermi level (methods run: r²SCAN) used 8.1 vCPU-minutes.", "A calculation may also rest on runs that weren't added for it."]}}